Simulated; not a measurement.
{"formula": "Mg2FeSbO6", "space_group": "R3", "property": "dielectric response", "method": {"name": "r²SCAN+U (U = 2.5 eV on Fe) finite displacements for the vibrations and the Born charges, by forces and Berry phases, and HSE06 perturbation theory for the electronic permittivity, at 0 K, in its magnetic order and averaged over that order's domains", "program": "dft", "known_error": "In our tests of this method on magnetic insulators in which HSE06 gave a value, most of them with a U, the electronic permittivity was typically 5% from the measured one (12 crystals, whose mean errors reached 10%), and the static one typically 7% (15, many measured at room temperature, whose mean errors reached 21%)."}, "notes": ["Perturbation theory here doesn't take r²SCAN with spin, so the electronic permittivity is HSE06's, on the same structure.", "The indices and the reflectance, at normal incidence, hold well below the gap and above the vibrations, and the polarisability is by Clausius and Mossotti's relation. A single permittivity is a mean over directions, and the single index and the reflectance follow from the mean electronic permittivity. The principal indices are listed lowest first, and the birefringence is their spread.", "Tensors have x along a and y in the plane of a and b, and a Born tensor is that of the atom at its site's listed position, with a row for each direction of the field. An element's sites are numbered in the structure's order.", "The listed frequencies are harmonic, at Γ and transverse, with each degenerate set given once. Stability away from Γ wasn't calculated.", "The static permittivity is for a cell that keeps its shape, so it leaves out any part from a piezoelectric strain.", "The values leave out spin–orbit coupling.", "The remaining notes are on the crystal's structure and ground state.", "In our tests on oxides, the gap in r²SCAN with a U missed measured ones by 0.5 eV on average, and was about as often too wide as too narrow.", "r²SCAN+U can choose the wrong magnetic order, or give one to a crystal that really has none."], "values": {"static_permittivity": 12.9, "electronic_permittivity": 3.97, "ionic_permittivity": 8.96, "refractive_index": 1.99, "principal_refractive_indices": [1.987, 1.995, 1.995], "birefringence": 0.008, "reflectance_below_the_gap": 0.11, "electronic_polarisability_Å3_per_formula_unit": 12.5, "static_permittivity_tensor": [[12.0, 0, 0], [0, 12.0, 0], [0, 0, 14.8]], "electronic_permittivity_tensor": [[3.98, 0, 0], [0, 3.98, 0], [0, 0, 3.95]], "born_charges_e": [{"site": "Mg1", "mean": 2.06, "tensor": [[2.11, -0.21, 0], [0.21, 2.11, 0], [0, 0, 1.96]]}, {"site": "Mg2", "mean": 2.08, "tensor": [[2.12, 0.2, 0], [-0.2, 2.12, 0], [0, 0, 1.99]]}, {"site": "Fe", "mean": 3.78, "tensor": [[3.78, -0.58, 0], [0.58, 3.78, 0], [0, 0, 3.78]]}, {"site": "Sb", "mean": 5.0, "tensor": [[4.93, 0.83, 0], [-0.83, 4.93, 0], [0, 0, 5.13]]}, {"site": "O1", "mean": -2.12, "tensor": [[-1.84, -0.05, 0.11], [0.01, -2.38, -0.6], [0.19, -0.7, -2.16]]}, {"site": "O2", "mean": -2.18, "tensor": [[-2.38, 0.35, -0.58], [0.44, -2.03, 0.47], [-0.54, 0.56, -2.13]]}], "infrared_active_frequencies_cm-1": [211, 245, 267, 286, 296, 308, 327, 379, 394, 421, 435, 455, 492, 523, 541, 598, 651, 711], "permittivity_that_each_adds": [0.43, 1.04, 1.29, 0.18, 0.8, 1.16, 0.14, 0.59, 0.05, 0.01, 1.42, 0.28, 0.85, 0.05, 0.12, 0.33, 0.21, 0.0], "other_optical_frequencies_cm-1": [], "highest_polar_longitudinal_frequency_cm-1": 752}, "structure": {"cell": {"a": 5.149, "c": 13.811}, "sites": [["Mg", "3a", 0, 0, 0], ["Mg", "3a", 0, 0, 0.4955], ["Fe", "3a", 0, 0, 0.2104], ["Sb", "3a", 0, 0, 0.7038], ["O", "9b", 0.0385, 0.3514, 0.7719], ["O", "9b", 0.042, 0.6813, 0.2741]], "relaxed_in": "r²SCAN+U (U = 2.5 eV on Fe)", "starting_structure": "a calculated one from the Alexandria database"}, "ground_state": {"method": "r²SCAN+U", "program": "dft", "energy_above_hull_meV_per_atom": 16, "magnetic_order": "antiferromagnetic"}, "notes_on_the_results": {"notes": ["Of the 8.96 that the ions add to the mean permittivity, 1.42 comes from the vibration at 435 cm⁻¹ (kinetic energy 62% O and 36% Mg), 1.29 from that at 267 cm⁻¹ (36% O, 25% Mg, 22% Fe and 18% Sb) and 1.16 from that at 308 cm⁻¹ (61% Mg and 38% O). The lowest vibration that adds 0.1 or more is at 211 cm⁻¹ (46% Fe, 33% Mg and 17% Sb), and adds 0.43. The polar vibrations' mean frequency, weighted by what each adds and taken over inverse squares, is 318 cm⁻¹.", "The lowest optical vibration's kinetic energy is 46% Fe, 33% Mg and 17% Sb, and the highest one's 100% O.", "For comparison, the crystal was relaxed again and calculated wholly in PBEsol, with a U of 3.5 eV on Fe. Its volume there is 0.5% larger. Its gap on the k-mesh is then 2.15 eV. That gives a mean electronic permittivity of 4.80 and a static one of 14.7, with the lowest vibration at 202 cm⁻¹. That relaxation, and any run in PBEsol with phonons or Berry phases, count in this record's times, but not in its values."]}, "run_times": {"this_property": ["r²SCAN+U finite-difference Γ-point phonons with their ground state (20 atoms, 72 k-points, spin-polarised): 9.6 min on 16 vCPUs (AMD EPYC).", "r²SCAN+U single point with Berry-phase polarisation, 61 runs (20 atoms, 144 k-points, spin-polarised): 20 to 39 s each on 16 vCPUs, summing to 31 min.", "HSE06 single point (20 atoms, 24 k-points, spin-polarised): 35 s on 16 vCPUs (AMD EPYC).", "HSE06 DFPT permittivity and Born charges with their ground state (20 atoms, 24 k-points, further k-points of its own for the field's response, spin-polarised): 4.0 min on 32 vCPUs (AMD EPYC).", "PBEsol+U single point, 2 runs (20 atoms, spin-polarised): 17 s (54 k-points) and 76 s (192 k-points) on 4 vCPUs (Intel Xeon 6975P-C).", "PBEsol+U relaxation (20 atoms, 54 k-points, spin-polarised, 5 steps): 48 s on 4 vCPUs (Intel Xeon 6975P-C).", "PBEsol+U single point with band energies (20 atoms, 192 k-points, bands at 133 k-points, spin-polarised): 2.1 min on 4 vCPUs (Intel Xeon 6975P-C).", "PBEsol+U single point with band energies (20 atoms, 192 k-points, bands at 29 k-points, spin-polarised): 4 s on one H100 GPU.", "PBEsol+U DFPT Γ-point phonons, permittivity and Born charges with their ground state (20 atoms, 72 k-points, further k-points of its own for the field's response, spin-polarised): 2.6 min on 16 vCPUs (AMD EPYC).", "Together these used 14 vCPU-hours and 4 s of an H100."]}}